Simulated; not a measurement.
{"formula": "SrPtSnSi2", "space_group": "I4mm", "property": "relaxed structure and formation energy", "method": {"name": "r²SCAN", "program": "dft", "known_error": "On alloys and other crystals with few anions or none in our tests, it missed measured formation enthalpies by 0.05 eV per atom and volumes by 1.5% on average. Its competing phases and elements may have used any of our builds. Put on one zero, their energies agreed within 0.13 meV per atom in nine of ten, but about one magnetic run in fifty ended in another state."}, "notes": ["A learned potential took the relaxation's first steps, and DFT finished it. No distortion of lower symmetry was looked for, except any that an order of spins or orbitals brings, so the crystal may be unstable against one.", "The values with spin–orbit coupling rest on a further run, with no atom moved. All the others leave it out.", "The hull is built from a list of measured and predicted phases of these elements, in the same method. Most of those were relaxed by a learned potential and then loosely by DFT, which in a few left the potential's cell as it was.", "In our tests the cohesive energies of 22 transition metals missed by 0.4 eV per atom on average, and a compound carries its elements' errors in proportion.", "The states at the Fermi level are averaged over about 0.1 eV.", "The formation energy is relative to fcc Sr (ferromagnetic in r²SCAN, unlike the real metal; the moments lower that metal by about 8 meV per Sr atom), fcc Pt, grey Sn and diamond Si.", "Our list of phases has no other structure of this formula, so none was compared.", "r²SCAN puts grey tin, the reference for Sn, about 0.1 eV per atom too far below white tin, the metal (against the real difference in Mehl et al., arXiv:2010.07168). So a metal's formation energy can be about 0.1 eV too high for each Sn atom, as our fit to measured intermetallics also finds, with a wide scatter. That changes its energy above the hull only where elemental Sn is a competing phase."], "values": {"formation_energy_eV_per_atom": -0.609, "energy_above_hull_meV_per_atom": 77, "cohesive_energy_eV_per_atom": 4.62, "band_gap_eV": 0.0, "states_at_fermi_level_per_eV_per_atom": 0.33, "unenhanced_sommerfeld_coefficient_mJ_per_K2_per_mol_of_atoms": 0.78, "density_g_per_cm3": 7.17, "volume_Å3_per_atom": 21.19, "magnetic_order": "none", "formation_energy_with_spin_orbit_eV_per_atom": -0.604, "band_gap_with_spin_orbit_eV": 0.0, "states_at_fermi_level_with_spin_orbit_per_eV_per_atom": 0.31, "dimensions_of_bonding": 3, "is_polar": true, "nearest_neighbours_Å": {"Pt–Si": 2.44, "Pt–Sn": 2.69, "Sr–Sn": 3.36}, "neighbours": {"Sr": "4 Sn at 3.36 Å, 8 Si (4 at 3.42 and 4 at 3.47 Å) and 5 Pt (1 at 3.56 and 4 at 3.59 Å)", "Pt": "4 Si at 2.44 Å, 1 Sn at 2.69 Å and 5 Sr (1 at 3.56 and 4 at 3.59 Å)", "Sn": "1 Pt at 2.69 Å, 4 Si at 2.76 Å and 4 Sr at 3.36 Å", "Si": "2 Pt at 2.44 Å (135° apart), 2 Sn at 2.76 Å, 4 Si at 3.19 Å and 4 Sr (2 at 3.42 and 2 at 3.47 Å)"}, "lowest_mixture_of_other_formulas": [{"formula": "Sr2Pt3Si5", "space_group": "Ibam", "share_of_atoms": 0.5, "formation_energy_eV_per_atom": -0.847, "structure_is_from": "Alexandria"}, {"formula": "SrPtSi3", "space_group": "I4mm", "share_of_atoms": 0.25, "formation_energy_eV_per_atom": -0.69, "structure_is_by_analogy": true}, {"formula": "SrSn2", "space_group": "P6_3mc", "share_of_atoms": 0.15, "formation_energy_eV_per_atom": -0.604, "structure_is_by_analogy": true}, {"formula": "Sn", "share_of_atoms": 0.1}], "energy_above_that_mixture_meV_per_atom": 77}, "structure": {"cell": {"a": 4.513, "c": 10.403}, "sites": [["Sr", "2a", 0, 0, 0], ["Pt", "2a", 0, 0, 0.3423], ["Sn", "2a", 0, 0, 0.6008], ["Si", "4b", 0, 0.5, 0.2535]], "relaxed_in": "r²SCAN", "before_relaxation": {"source": "a calculated one from the Open Quantum Materials Database", "space_group": "I4mm", "cell": {"a": 4.539, "c": 10.443}, "sites": [["Sr", "2a", 0, 0, 0], ["Pt", "2a", 0, 0, 0.3434], ["Sn", "2a", 0, 0, 0.6022], ["Si", "4b", 0, 0.5, 0.2541]]}}, "notes_on_the_results": {"notes": ["No moments survive from a start with parallel spins."]}, "run_times": {"relaxation_and_ground_state": ["The learned potential PET-MAD, first guess at the structure, which DFT may not use (5 atoms): 10 s on 4 vCPUs (Intel Xeon).", "r²SCAN single point, 4 runs (5 atoms): from 8 s (288 k-points, light settings) to 16 s (864 k-points) on 4 vCPUs (Intel Xeon), summing to 44 s.", "r²SCAN relaxation, 2 runs (5 atoms): 19 s (400 k-points, 6 steps) and 28 s (864 k-points, 5 steps) on 4 vCPUs (Intel Xeon).", "r²SCAN single point with band energies (5 atoms, 400 k-points, bands at 199 k-points): 27 s on 4 vCPUs (Intel Xeon).", "r²SCAN single point with density of states (5 atoms, 243 k-points, 1,944-point k-mesh for the density of states): 21 s on 4 vCPUs (Intel Xeon).", "r²SCAN+SOC single point with density of states (5 atoms, 243 k-points, 1,944-point k-mesh for the density of states): 52 s on 16 vCPUs (Intel Xeon).", "Together these used 24 vCPU-minutes."]}}